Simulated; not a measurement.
{"formula": "Y3AlO6", "space_group": "Cmc2_1", "property": "point defect", "of": {"defect": "interstitial Y"}, "method": {"name": "DD-RSH-CAM supercell at one k-point, with the atoms held where r²SCAN left them after a search in PBEsol, and corrected for its size, with a higher spin's energy counted from its closed shell's by a second code", "program": "VASP 6.6.1, with our DFT code for the band gap and the permittivities, our DFT code for the energy of a higher spin against its closed shell, and pydefect 0.10.1 for the correction", "known_error": "This sort of defect wasn't checked systematically, but donors' levels deeper than 0.1 eV were 0.4 eV from measured ones on average, and anion vacancies' 0.2 eV. None of those checks against measurement had a state whose energy was counted from its closed shell's by a second code, as one is here."}, "notes": ["Charges from +3 to −1 were calculated, in a supercell of 80 atoms whose images lie 10.3 Å apart. There, at one mean-value k-point, away from Γ, VASP relaxed 14 defect structures with PBEsol, and then, with r²SCAN, the best at each charge that the defect held. A relaxation stops, often at its first step in the second functional, once it is predicted to gain under 4 meV more in the first or 8 meV in the second, and that gain is counted. One that runs out of steps may have up to 50 meV left. The size correction (after Kumagai and Oba) uses a static permittivity of 12.8 to 13.7 by axis.", "The remaining notes are on the crystal's structure and ground state.", "The gap in r²SCAN is typically 20 to 30% too narrow, by our tests."], "caution": "Some of these results are doubtful; see the notes after them.", "values": {"host_band_gap_eV": 7.52, "stable_charges": [3, 2, 1, 0, -1], "transition_levels": [{"charges": "+3/+2", "above_valence_band_eV": 5.56, "below_conduction_band_eV": 1.95}, {"charges": "+2/+1", "above_valence_band_eV": 6.16, "below_conduction_band_eV": 1.35}, {"charges": "+1/0", "above_valence_band_eV": 6.47, "below_conduction_band_eV": 1.04}, {"charges": "0/-1", "above_valence_band_eV": 6.61, "below_conduction_band_eV": 0.9}]}, "structure": {"cell": {"a": 8.818, "b": 11.051, "c": 5.355}, "sites": [["Y", "4a", 0, 0.1032, 0], ["Y", "8b", 0.1927, 0.3941, 0.0447], ["Al", "4a", 0, 0.3056, 0.5813], ["O", "4a", 0, 0.2864, 0.2539], ["O", "4a", 0, 0.4548, 0.7065], ["O", "8b", 0.153, 0.238, 0.7453], ["O", "8b", 0.1605, 0.0157, 0.2738]], "relaxed_in": "r²SCAN", "starting_structure": "a calculated one from the Materials Project"}, "ground_state": {"method": "r²SCAN", "program": "our DFT code", "energy_above_hull_meV_per_atom": 15, "magnetic_order": "none"}, "notes_on_the_results": {"notes": ["VASP then ran DD-RSH-CAM on five of the defect's structures and on the perfect cell, with the atoms held. Those are the states that were stable in r²SCAN or might become so, and the hybrid hasn't tested any other charge. The valence-band top is the perfect cell's highest level, moved by r²SCAN's step from its k-point to the true top, and the gap of 7.5 eV is DD-RSH-CAM's by our DFT code. DD-RSH-CAM's share of exact exchange falls from 100% at short range to 27% at long range, which is the inverse of the crystal's electronic permittivity, and is half way between at 0.3 Å.", "As the Fermi level rises through the gap, the defect's charge goes from +3 to +2, then +1, then 0, then −1. (+3/+2) lies 5.56 eV above the valence-band top and 1.95 eV below the conduction-band bottom. (+2/+1) lies 6.16 eV above the valence-band top and 1.35 eV below the conduction-band bottom. (+1/0) lies 6.47 eV above the valence-band top and 1.04 eV below the conduction-band bottom. (0/−1) lies 6.61 eV above the valence-band top and 0.90 eV below the conduction-band bottom.", "At a charge of +3, it has 6 O at 2.10 to 2.51 Å, and one Al atom has moved 1.5 Å away from it. At a charge of +2, with one unpaired electron and 50% of the atoms' spin on one Y, it has 7 O at 2.19 to 2.64 Å, and one Al atom has moved 1.5 Å away from it. At a charge of +1, with two unpaired electrons and 43% of the atoms' spin on one Y, it has 7 O at 2.26 to 2.37 Å, 1 Al at 2.49 Å and 1 Y at 2.71 Å. At a charge of 0, with one unpaired electron and 69% of the atoms' spin on two Y, it has 7 O at 2.25 to 2.37 Å, 1 Al at 2.49 Å and 1 Y at 2.71 Å. At a charge of −1, with two unpaired electrons and 61% of the atoms' spin on four Y and one Al, it has 7 O at 2.26 to 2.37 Å, 1 Al at 2.54 Å and 1 Y at 2.74 Å.", "Where a closed shell's last filled and first empty orbitals lay close in energy and were at least partly localised, our DFT code relaxed it in r²SCAN both without spin and as a triplet. For the charge of −1, where they lay 0.51 eV apart, the triplet was then relaxed in VASP too, and there it lies 0.27 eV lower than the closed shell, and so takes its place. Our DFT code then ran DD-RSH-CAM on both spins, each held at its own structure in r²SCAN. The higher spin's energy is VASP's for the closed shell plus our DFT code's difference, and its atoms' spins are our DFT code's, by Hirshfeld's partition. In DD-RSH-CAM the triplet at −1 is 0.45 eV lower than the closed shell, and takes its place. No state with opposed spins and no net moment was sought.", "Each charge's spin was chosen at a k-point that splits degenerate levels, and in PBEsol unless another came close there or a triplet was run as above, so a higher one may be the true one. Only its likeliest places were calculated, so a lower one may have been missed. Only the nearest neighbours are listed, so longer bonds may be left out.", "The charge 0 is stable by only 0.07 eV, which is within this method's error, so it may not be stable at all. In the study in r²SCAN, the last electron at a charge of −1 is bound hardly more deeply, if at all, than one that traps itself in the perfect crystal, which gains 0.61 eV with its self-interaction avoided. So it may belong or pass to the host, and that charge may not be stable. In our tests on nine oxides of Zn, Cd or main-group metals, DD-RSH-CAM's gap was always wider than the measured one, by 0.7 eV on average. So this gap may be too wide, and levels may lie nearer one edge or both than is given.", "The remaining notes are on the crystal's structure and ground state.", "Learned potentials relaxed some other structures of this formula and put them higher, and DFT didn't calculate them, so one may still be lower."]}, "run_times": {"this_property": ["Our DFT code, r²SCAN DFPT permittivity and Born charges with their ground state (20 atoms, 48 k-points, further k-points of its own for the field's response): 8 s on 16 vCPUs (AMD EPYC).", "Our DFT code, RPA@r²SCAN dielectric matrix at one q-point with its ground state (20 atoms, 2 k-points, 1,088 empty bands, 150 eV screening cutoff): 23 s on 16 vCPUs (Intel Xeon).", "Our DFT code, DD-RSH-CAM single point (20 atoms, 36 k-points): 37 s on 16 vCPUs (AMD EPYC).", "Our DFT code, DD-RSH-CAM's screened stand-in single point with band energies (20 atoms, 36 k-points, bands at 5 k-points): 3.7 min on 16 vCPUs (Intel Xeon).", "Our DFT code, r²SCAN single point (20 atoms, 48 k-points): 19 s on 4 vCPUs (Intel Xeon Platinum 8488C).", "Our DFT code, HSE06 single point with band energies (20 atoms, 36 k-points, bands at 5 k-points): 1.9 min on 16 vCPUs (AMD EPYC).", "Our DFT code, r²SCAN single point with band energies (20 atoms, 90 k-points, bands at 4 k-points): 14 s on 4 vCPUs (AMD EPYC 9R45).", "Our DFT code, r²SCAN DFPT Γ-point phonons, permittivity and Born charges with their ground state (20 atoms, 48 k-points, further k-points of its own for the field's response): 39 s on 16 vCPUs (AMD EPYC).", "pydefect, finite-size charge corrections, 24 runs: 2 to 3 s each on 4 vCPUs, summing to 52 s.", "Our DFT code, r²SCAN relaxation of a supercell's atoms, to compare its spins, 2 runs (81 atoms, 1 k-point): 98 s (3 steps) and 9.8 min (spin-polarised, 7 steps) on 4 vCPUs (Intel Xeon).", "Our DFT code, DD-RSH-CAM single point of a supercell, to compare its spins, 2 runs (81 atoms, 1 k-point): 8.7 min and 45 min (spin-polarised) on 4 vCPUs (Intel Xeon).", "Its runs, timed or not, include those on the perfect crystal, and the semilocal search for the defect's structures."]}}